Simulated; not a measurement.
{"formula": "HfNb2Re3", "space_group": "P4/mmm", "property": "orbital make-up of the electronic states", "method": {"name": "r²SCAN, with Löwdin's projections of the states", "program": "our DFT code", "known_error": "In our tests on 61 crystals, our DFT code and VASP agreed within 0.05 eV on a centre and 1 point on a share nine times in ten, but another choice of orbitals often changes a share by 10 to 60% of itself, and typically moves a centre by 0.1 eV, or by 0.3 for an early metal's d and 0.7 for a metal's p."}, "notes": ["Our DFT code projects the states on free atoms' orbitals, made orthogonal by Löwdin's method, and our own script averages over energy, so counts and shares are approximate.", "A shell's centre is the mean energy of the middle 80% of its filled states, over all its element's atoms, and its marks are the means around their 10% and 90% points. Its count includes its share of the bonds, so a formally empty shell has one too.", "Energies are from the Fermi level, and states are counted down to −12 eV, or −17 for Hf 5d and Nb 4d. A shell may have gaps between its marks, so its centre is a mean and needn't be a level. Weight in a distant band can pull a mark far out, and the centre too.", "Densities of states are of both spins, and are converged to about 5%, except beside narrow peaks and in dips. Those at the Fermi level are averaged over about 0.1 eV, so beside a steep edge they take in its tail.", "The rest of the states lies in shells that aren't named, such as most elements' outer s, or in no orbital, as between the atoms. Most metals' empty p shells aren't projected on, so their neighbours' counts and shares take in part of that weight.", "These states are calculated without spin–orbit coupling, which would split Hf 5d and Re 5d."], "structure": {"cell": {"a": 3.209, "c": 9.677}, "sites": [["Hf", "1a", 0, 0, 0], ["Nb", "2g", 0, 0, 0.3344], ["Re", "1d", 0.5, 0.5, 0.5], ["Re", "2h", 0.5, 0.5, 0.1749]], "relaxed_in": "r²SCAN", "starting_structure": "a calculated one from the Alexandria database"}, "values": {"filled_shells": {"Hf 5d": {"electrons_per_atom": 3.1, "centre_eV": -2.42, "lower_mark_eV": -4.6, "upper_mark_eV": -0.8}, "Nb 4d": {"electrons_per_atom": 4.2, "centre_eV": -2.83, "lower_mark_eV": -4.8, "upper_mark_eV": -1.0}, "Re 5d": {"electrons_per_atom": 6.0, "centre_eV": -2.43, "lower_mark_eV": -4.4, "upper_mark_eV": -0.8}}, "states_at_the_fermi_level_per_eV_per_atom": 0.62, "mean_states_per_eV_per_atom_in_ranges_from_the_fermi_level": {"−1.5 to 0 eV": 0.96, "−0.3 to 0 eV": 0.54, "0 to 0.3 eV": 0.42, "0 to 1.5 eV": 0.39}, "shares_at_the_fermi_level_percent": {"Re 5d": 70, "Nb 4d": 11, "Hf 5d": 6, "the rest": 13}, "states_at_the_fermi_level_per_eV_per_atom_of_its_element": {"Hf 5d": 0.21, "Nb 4d": 0.21, "Re 5d": 0.86}}, "ground_state": {"method": "r²SCAN", "program": "our DFT code", "energy_above_hull_meV_per_atom": 0, "magnetic_order": "none"}, "notes_on_the_results": {"notes": ["Within 1.5 eV of the Fermi level the density of states, per eV and atom and averaged over about 0.1 eV, is highest (1.69) at the lower end of that range. Within 1.5 eV of the Fermi level it is lowest (0.19) at +0.65 eV."]}, "run_times": {"this_property": ["Our DFT code, r²SCAN single point with density of states (6 atoms, 484 k-points, 2,800-point k-mesh for the density of states): 47 s on 4 vCPUs (Intel Xeon)."]}}